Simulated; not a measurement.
{"property": "adsorption energy", "adsorbate": "H2O2", "adsorbate_name": "hydrogen peroxide", "adsorbate_formula": "H2O2", "surface": "bare Cu(111)", "series": ["Adsorption of oxidants on bare Cu(111), changing the oxidant", "Adsorption of H2O2 on the close-packed faces of bare metals, changing the metal", "Adsorption of H2O2 on the metals, nitrides and oxides that meet in selective deposition, changing the surface"], "definition": "The energy of the slab with one adsorbate, less those of the relaxed clean slab and the free adsorbate, so that a negative one means binding. It has no zero-point, thermal or spin–orbit term.", "method": "Plane-wave PAW DFT, with a dipole correction and Gaussian smearing of 0.2 eV, extrapolated to none. r²SCAN+rVV10 relaxed the slabs at a cutoff of 570 eV with a shifted 2×2 mesh, and their energies are single points with a shifted 4×4 mesh. rev-vdW-DF2, vdW-DF2 and RPBE each relaxed the lowest structure and its references again, with no search of its own (so a looser form may be lower in it) and with the slab scaled to its own lattice, at 510 eV (570 for vdW-DF2). The free adsorbate is in a box, at Γ with 0.01 eV of smearing. The DFT code's cutoffs are the middle of a smooth edge, and its single points have its search for lower electronic states. The slab's runs have no spin.", "slab": "The slab was cut from the bulk crystal, with 4 atomic layers. The lowest 2 are held at the bulk's places. Its cell has 64 Cu, and one adsorbate on one side, which is 1.14 per nm².", "search": "The learned potential PET-MAD with D3 and another learned potential proposed poses from 208 starts and 48 further moves. DFT took a few steps in 12 trials, and went on to relax 5. The search was for the whole molecule, and didn't look for its reactions, whose products may lie much lower. Starts were put in contact, so a barrier may lie between the gas and a structure here.", "known_errors": "Against 16 measured energies of NH₃ and small organic molecules on Cu, Ag, Au and Pt, r²SCAN+rVV10 failed our check. It missed them by 0.22 eV on average (31% of their mean), always binding too strongly, and changes between like cases by 0.22 eV (42%). The other methods' errors in the energies were 11% in rev-vdW-DF2, 34% in vdW-DF2 and 55% in RPBE (4 cases). Against the RPA on its own structures, on Cu, Ru, Mo and TiN, r²SCAN+rVV10 bound molecules more strongly by 0.42 eV on average (44%, in 38 cases), and atoms and radicals by 0.45 eV (12%, in 17). rev-vdW-DF2 did so by 21% and 13%. In 70 random cases, two searches that were at least as thorough as this one differed by over 0.05 eV in five (by up to 1.2 eV, or about 50%), and in a sixth only one of them found a minimum with the molecule whole. So a lower structure is missed in a few per cent or more. In 25 cases, 1.3 to 2 times the area moved the energy by 0.02 eV on average (1%), and 0.19 at most. On ten metallic faces two more held layers moved CO's and O's energies by 0.06 eV on average (2%), and by 0.13 at most.", "adsorption_energy_eV": {"r²SCAN+rVV10": -0.52, "rev-vdW-DF2": -0.38, "vdW-DF2": -0.29, "RPBE": -0.04}, "agreement": "The 4 functionals agree on the sign. They span 0.48 eV, or 92% of r²SCAN+rVV10's value.", "lower_product_from_another_start": {"about": "So in r²SCAN+rVV10 the whole adsorbate is at best metastable. The barrier to this wasn't calculated and may be high, and other products may lie lower.", "binding": "It is split into 2 × OH (bonded to the surface's Cu). Within the adsorbate 1 O–O bond opened.", "energy_from_the_same_zero_eV": {"r²SCAN+rVV10": -4.04, "rev-vdW-DF2": -3.5, "vdW-DF2": -3.49, "RPBE": -2.79}}, "in_r²SCAN+rVV10": {"geometry": {"about": "A bond here is a distance within 0.4 Å of the sum of two covalent radii, or 0.3 Å with H.", "binding": "1 of its O is bonded to 1 Cu of the surface.", "bonds_to_the_surface": {"adsorbate O (which had bonds to 1 H and 1 O) to surface Cu": {"ang": [2.17], "bond_index_ICOBI": [0.12]}}, "height_of_its_lowest_O_over_the_outermost_Cu_ang": 2.26, "its_most_changed_bonds_free_and_adsorbed_ang": {"O–H": [[0.965, 0.982], [0.966, 0.972]], "O–O": [[1.451, 1.46]]}, "angles_free_and_adsorbed_deg": {"at its bonded O": [[100.2], [101.5]]}, "largest_move_in_the_slab_but_for_H_ang": {"Cu": 0.09}, "shortest_distance_to_its_periodic_images_ang": 7.74}, "parts_of_the_energy_eV": {"straining_the_slab": 0.03, "straining_the_adsorbate": 0.01, "joining_the_two_in_those_shapes": -0.56}, "rVV10's_term_within_the_whole_eV": -0.17, "bader_charges_e": {"net_on_the_adsorbate's_atoms": -0.05, "at_its_closest_bonds_before_and_after": {"adsorbate O (which had bonds to 1 H and 1 O)": [-0.57, -0.63], "surface Cu": [-0.03, 0.14]}}, "dipole_of_the_free_adsorbate_debye": 1.75, "work_function_clean_and_covered_eV": [4.93, 4.93], "d_band_centre_of_the_clean_site_from_the_fermi_level_eV": {"Cu": -2.6}, "vibrations": {"about": "Harmonic and unscaled. The slab is fixed but for atoms bonded to the adsorbate (unless 6.5 or more times as heavy as their partner), so some modes are partly the slab's. The zero-point change is with all of it fixed. The adsorbed list has only modes with over 12% of their kinetic energy on the adsorbate. Modes against the surface are rough, and those under 100 cm⁻¹ aren't listed.", "free_per_cm": [3758, 3757, 1439, 1333, 942, 377], "adsorbed_per_cm": [3657, 3430, 1412, 1304, 855, 482, 272, 219, 172, 150, 114], "change_of_zero_point_energy_on_adsorption_eV": 0.02}, "other_relaxed_structures": [{"binding": "2 of its O are each bonded to 1 Cu of the surface.", "closest_bonds": ["adsorbate O (which had bonds to 1 H and 1 O) to surface Cu, 2.31 Å", "adsorbate O (which had bonds to 1 H and 1 O) to surface Cu, 2.31 Å"], "energy_from_the_same_zero_eV": -0.47}], "structure": {"about": "In Å, from the slab's nearest atom, with z along the outward normal.", "cell_ang": [[10.07, 0.0, 0.0], [-5.035, 8.721, 0.0], [0.0, 0.0, 23.0]], "adsorbate": ["O 0.12 1.21 2.87", "O -0.02 -0.07 2.17", "H 0.01 1.83 2.12", "H -0.92 -0.33 2.43"], "nearest_atoms_of_the_slab": ["Cu 0.00 0.00 0.00", "Cu 1.26 2.20 -0.10", "Cu -1.27 2.20 -0.10", "Cu -2.54 0.00 -0.10", "Cu -1.27 -2.19 -0.10", "Cu 0.00 4.36 -0.08", "Cu 1.27 -2.19 -0.09", "Cu 2.54 0.00 -0.10", "Cu 2.52 4.36 -0.08", "Cu -2.52 4.36 -0.08"]}}, "as_the_other_functionals_relaxed_it": {"rev-vdW-DF2": {"lattice_longer_by_percent": 1.3, "bond_from_its_O_to_Cu_ang": 2.23}, "vdW-DF2": {"lattice_longer_by_percent": 5.4, "bond_from_its_O_to_Cu_ang": 2.37}, "RPBE": {"lattice_longer_by_percent": 3.2, "binding": "No atom of it is within bonding distance of the surface, and it has no ordinary hydrogen bond.", "distance_from_its_H_to_Cu_ang": 3.07}}, "orbital_levels_from_the_vacuum_eV": {"about": "An empty level within 1.2 eV of the vacuum is left out.", "r²SCAN+rVV10": {"free_adsorbate": {"highest_filled": -6.84}}}, "runs_below": "They are those on the slab with its adsorbate, and any that ran out of memory. The references' had like inputs, and are left out with their warnings. The first steps were stopped after six on purpose, which the DFT code can call a failure.", "run_times": ["relaxations with a learned potential, and not DFT (68 atoms): 8 s on one shared H100.", "search for poses with the learned potential PET-MAD-S 1.6.0 and D3 (68 atoms): 1,090 s on 16 vCPUs (AMD EPYC).", "r²SCAN+rVV10 first steps from several poses in the DFT code, 4 runs (68 atoms): 244 to 760 s each on 8 vCPUs (AMD EPYC).", "r²SCAN+rVV10 relaxation, 3 runs (68 atoms): 137 to 293 s each on 8 vCPUs (AMD EPYC).", "r²SCAN+rVV10 forces at displaced structures, for vibrations, in the DFT code (68 atoms): 1,557 s on 8 vCPUs (AMD EPYC).", "r²SCAN+rVV10 single point, 3 runs (68 atoms): 460 to 693 s each on 8 vCPUs (AMD EPYC).", "rev-vdW-DF2 relaxation, 2 runs (68 atoms): 85 to 119 s each on 8 vCPUs (AMD EPYC).", "rev-vdW-DF2 single point, 2 runs (68 atoms): 102 to 137 s each on 8 vCPUs (AMD EPYC).", "vdW-DF2 relaxation, 2 runs (68 atoms): 211 to 241 s each on 8 vCPUs (AMD EPYC).", "vdW-DF2 single point, 2 runs (68 atoms): 85 to 91 s each on 16 vCPUs (AMD EPYC, Intel Xeon).", "RPBE relaxation, 2 runs (68 atoms): 67 to 396 s each on 8 vCPUs (AMD EPYC).", "RPBE single point, 2 runs (68 atoms): 39 to 63 s each on 16 vCPUs (AMD EPYC)."]}